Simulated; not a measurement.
{"formula": "C3H6KNO5", "space_group": "P2_1/c", "property": "band gap under pressure", "method": {"name": "r²SCAN+rVV10, from cells of slightly less and more volume with the shape and atoms relaxed, at 0 K", "program": "dft", "known_error": "In our tests of r²SCAN on nine mostly stiff crystals without moments, the gap's dE/d ln V was on average 1.0 eV from the measured one and its dE/dP 7 meV per GPa, though a soft crystal's error per GPa can be many times that."}, "notes": ["The remaining notes are on the crystal's structure and ground state.", "The gap in r²SCAN+rVV10 is typically 20 to 30% too narrow, by our tests."], "values": {"gap_slope_with_pressure_meV_per_GPa": -51.0, "gap_slope_with_log_volume_eV": 1.27, "least_direct_gap_slope_with_log_volume_eV": 1.19, "hydrostatic_bulk_modulus_GPa": 24.9}, "structure": {"cell": {"a": 7.407, "b": 12.794, "c": 6.757, "beta": 105.12}, "sites": [["K", "4e", 0.0015, 0.1395, 0.1], ["C", "4e", 0.2983, 0.6715, 0.8908], ["C", "4e", 0.3573, 0.142, 0.5783], ["C", "4e", 0.4959, 0.6851, 0.021], ["O", "4e", 0.0296, 0.5654, 0.8183], ["O", "4e", 0.1936, 0.1769, 0.516], ["O", "4e", 0.2277, 0.7325, 0.7498], ["O", "4e", 0.2742, 0.0132, 0.0443], ["O", "4e", 0.4043, 0.07, 0.7101], ["N", "4e", 0.2066, 0.5894, 0.9381], ["H", "4e", 0.0584, 0.107, 0.6212], ["H", "4e", 0.2635, 0.5379, 0.0524], ["H", "4e", 0.3161, 0.0352, 0.9253], ["H", "4e", 0.3823, 0.5197, 0.638], ["H", "4e", 0.4794, 0.2317, 0.9487], ["H", "4e", 0.4826, 0.1456, 0.3309]], "relaxed_in": "r²SCAN+rVV10", "starting_structure": "a measured one from the Crystallography Open Database"}, "ground_state": {"method": "r²SCAN+rVV10", "program": "dft", "energy_above_hull_meV_per_atom": 193, "band_gap_eV": 4.97, "magnetic_order": "none"}, "notes_on_the_results": {"notes": ["With 2% less and more volume (steps of 0.02 in ln V), and the shape and atoms relaxed, the pressure changes by +0.53 and −0.47 GPa, which is a bulk modulus of 24.9 GPa. Each 1% of volume changes a by 0.12%, b by 0.59% and c by 0.28%, and the angles too.", "The r²SCAN+rVV10 gap changes by −28 meV when squeezed and by +23 meV when stretched, so dE/d ln V is 1.27 eV and dE/dP is −51.0 meV per GPa.", "The least direct gap changes by −26 meV when squeezed and by +21 meV when stretched, so its dE/d ln V is 1.19 eV and its dE/dP is −47.6 meV per GPa."]}, "run_times": {"this_property": ["r²SCAN+rVV10 relaxation in a fixed cell, 7 runs (64 atoms, 60 k-points): from 44 s (4 steps) to 94 s (9 steps) on 16 vCPUs (AMD EPYC), summing to 7.2 min.", "r²SCAN+rVV10 single point with band energies, 3 runs (64 atoms, 20 k-points, bands at 29 k-points): 15 to 21 s each on 16 vCPUs (AMD EPYC), summing to 52 s.", "Together these used 2.1 vCPU-hours."]}}